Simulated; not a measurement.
{"formula": "CaGa2TeO6", "space_group": "C2/c", "property": "Bader charges", "method": {"name": "r²SCAN, with Bader's analysis of the density", "program": "our DFT code", "known_error": "In our tests on over 100 crystals, our DFT code's and VASP's mean charges of an element differed by 0.01 e in the median, and by about 0.3 e at most, in perchlorates, where our DFT code's match a calculation with all the electrons."}, "notes": ["A Bader charge is not an oxidation state: in a salt it's usually smaller, and in an alloy it also counts how the atoms share the space.", "Our own script averages the atoms' charges, and gives any maximum of the density on a bond between two like atoms of a non-metal or metalloid to those atoms.", "The values leave out spin–orbit coupling.", "The remaining notes are on the crystal's structure and ground state.", "The gap in r²SCAN is typically 20 to 30% too narrow, by our tests."], "structure": {"cell": {"a": 10.372, "b": 9.229, "c": 5.845, "beta": 105.66}, "sites": [["Ca", "4e", 0, 0.0985, 0.25], ["Ga", "8f", 0.208, 0.4092, 0.2448], ["Te", "4e", 0, 0.7189, 0.25], ["O", "8f", 0.1032, 0.1244, 0.6601], ["O", "8f", 0.1189, 0.2503, 0.09], ["O", "8f", 0.1766, 0.4393, 0.5343]], "relaxed_in": "r²SCAN", "starting_structure": "a calculated one from the Alexandria database"}, "values": {"mean_charges_e": {"Ca": 1.61, "Ga": 1.95, "Te": 2.43, "O": -1.32}, "mean_basin_volumes_Å3": {"Ca": 11.7, "Ga": 9.0, "Te": 16.0, "O": 14.8}}, "ground_state": {"method": "r²SCAN", "program": "our DFT code", "energy_above_hull_meV_per_atom": 84, "magnetic_order": "none"}, "run_times": {"this_property": ["Our DFT code, r²SCAN single point with Bader charges (20 atoms, 144 k-points): 14 s on 16 vCPUs (AMD EPYC)."]}}